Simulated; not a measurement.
{"formula": "Ba2YMoO6", "space_group": "P2_1/c", "property": "Bader charges", "method": {"name": "r²SCAN+U (U = 2.7 eV on Mo), with Bader's analysis of the density", "program": "our DFT code", "known_error": "In our tests on over 100 crystals, our DFT code's and VASP's mean charges of an element differed by 0.01 e in the median, and by about 0.3 e at most, in perchlorates, where our DFT code's match a calculation with all the electrons."}, "notes": ["A Bader charge is not an oxidation state: in a salt it's usually smaller, and in an alloy it also counts how the atoms share the space.", "Our own script averages the atoms' charges, and gives any maximum of the density on a bond between two like atoms of a non-metal or metalloid to those atoms.", "The remaining notes are on the crystal's structure and ground state.", "The crystal's structure is within 0.1 Å of space group C2/m.", "The gap in r²SCAN+U may be too narrow, but a U on Mo or W can also open a gap in a crystal that is really a metal.", "r²SCAN+U can choose the wrong magnetic order, or give one to a crystal that really has none.", "A U can give moments to a compound with one d electron that really has none, as it does the metal SrVO₃, and VO₂, whose ions really pair."], "values": {"mean_charges_e": {"Ba": 1.58, "Y": 2.19, "Mo": 2.67, "O": -1.34}, "mean_basin_volumes_Å3": {"Ba": 22.8, "Y": 11.8, "Mo": 9.1, "O": 13.7}}, "structure": {"cell": {"a": 5.938, "b": 5.929, "c": 10.334, "beta": 125.05}, "sites": [["Ba", "4e", 0.2504, -0.0001, 0.7501], ["Y", "2a", 0, 0, 0], ["Mo", "2d", 0.5, 0, 0.5], ["O", "4e", 0.2522, 0.2384, 0.4903], ["O", "4e", 0.2623, 0.771, 0.4912], ["O", "4e", 0.2812, -0.0005, 0.2626]], "relaxed_in": "r²SCAN+U (U = 2.7 eV on Mo)", "starting_structure": "a guess, made by putting other elements into a known structure and scaling its cell"}, "ground_state": {"method": "r²SCAN+U", "program": "our DFT code", "energy_above_hull_meV_per_atom": 0, "magnetic_order": "ferromagnetic"}, "run_times": {"this_property": ["Our DFT code, r²SCAN+U single point with Bader charges (20 atoms, 160 k-points, spin-polarised): 57 s on 16 vCPUs (Intel Xeon)."]}}